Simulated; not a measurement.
{"formula": "K2Np2PuS6", "space_group": "C2/m", "property": "magnetic ground state among collinear orders", "method": {"name": "r²SCAN+rVV10", "program": "dft", "known_error": "On compounds of Ce, Yb and the actinides in our tests, it told rightly whether a magnet has a net moment or is an antiferromagnet in 29 of 41, and gave moments to 30 of 43 that have no magnetic order."}, "notes": ["The moments are spins alone, and a site's is that within a sphere whose radius is about 0.4 of its atom's shortest bond.", "A label such as S1 counts that element's sites, in the structure's order.", "The values with spin–orbit coupling rest on a further run, with no atom moved and the spins started along c. All the others leave it out. A small change in an actinide's spin doesn't show that the coupling matters little.", "The polarisation is averaged over about 0.1 eV.", "A partly filled 5f shell has several states in r²SCAN, and a calculation can end in one that is up to 0.1 eV per atom above the lowest, with another gap and another ranking of the magnetic orders.", "The moments on neptunium and plutonium are the spins alone, without the orbital moment, which opposes the spin and is usually as large or larger. The real moments on neptunium and plutonium, and their order, may be quite different, or they may vanish. With five 5f electrons plutonium's real moment is about 1 μB at most, and with six it is zero, so a larger spin here doesn't mean a larger real moment.", "r²SCAN+rVV10 can give a metal moments that are too large, or that the real one lacks, and can choose the wrong order."], "caution": "Some of these results are doubtful; see the notes after them.", "values": {"magnetic_order": "ferromagnetic", "kind_of_order_is_decided_in_this_method": false, "net_moment_μB_per_formula_unit": 12.0, "magnetisation_T": 0.44, "site_moments_μB": {"Np": 3.43, "Pu": 4.48, "S1": -0.08, "S2": -0.07}, "spin_polarisation_at_fermi_level_percent": 100, "whole_band_gap_of_the_insulating_spin_eV": 3.6, "with_spin_orbit": {"sizes_of_spin_moments_μB": {"Np": 3.26, "Pu": 4.35}, "net_spin_moment_μB_per_formula_unit": 11.59}, "without_it_on_the_same_k_points": {"sizes_of_spin_moments_μB": {"Np": 3.43, "Pu": 4.49}, "net_spin_moment_μB_per_formula_unit": 12.0}, "list_of_orders": [{"order": "spins opposed in none of the Np–Pu pairs at 4.06 Å, none of the Np–Np pairs at 4.09 Å and all at 7.67 Å", "energy_meV_per_magnetic_atom": -0.9}, {"order": "parallel spins", "energy_meV_per_magnetic_atom": 0}, {"order": "spins opposed in half of the Np–Pu pairs at 4.06 Å, none of the Np–Np pairs at 4.09 Å and all at 7.67 Å", "energy_meV_per_magnetic_atom": 2.0}, {"order": "Np opposed to Pu (spins opposed in all of the Np–Pu pairs at 4.06 Å, none of the Np–Np pairs at 4.09 Å and none at 7.67 Å)", "energy_meV_per_magnetic_atom": 31}]}, "structure": {"cell": {"a": 7.046, "b": 12.242, "c": 7.7, "beta": 107.82}, "sites": [["K", "4g", 0, 0.1673, 0], ["Np", "4h", 0, 0.3347, 0.5], ["Pu", "2c", 0, 0, 0.5], ["S", "4i", 0.2609, 0, 0.3008], ["S", "8j", 0.2299, 0.1674, 0.6989]], "relaxed_in": "r²SCAN+rVV10", "starting_structure": "a calculated one from the Alexandria database"}, "ground_state": {"method": "r²SCAN+rVV10", "program": "dft", "energy_above_hull_meV_per_atom": 32}, "notes_on_the_results": {"notes": ["By their coarse meshes of k-points, the list's energies can be several meV off.", "The magnetic order is undecided, since the lowest states are too close to rank with confidence. The values are for one of them.", "This is the lowest state found from 15 collinear starts. The list's distances and energies, per Np or Pu atom, are from rougher runs with fewer k-points, on the structure relaxed from parallel spins. The differences below zero are too small for those runs to tell, and the lowest had no final run. The list leaves out further states, from +11.4 up.", "It is a half-metal, with its gap in the minority spin. r²SCAN puts the filled 5f levels of neptunium and plutonium too high and the empty ones too low, which can close a gap, and then makes its magnetic order and spin polarisation unreliable.", "Spin–orbit coupling takes the ground state's density of states at the Fermi level from 0.24 to 0.62 per eV per atom. So large a change may come from a sharp peak, and is then unreliable."]}}